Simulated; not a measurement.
{"formula": "Sr3Fe3SbSi2O14", "space_group": "P321", "property": "Bader charges", "method": {"name": "r²SCAN+U (U = 2.5 eV on Fe), with Bader's analysis of the density", "program": "our DFT code", "known_error": "In our tests on over 100 crystals, our DFT code's and VASP's mean charges of an element differed by 0.01 e in the median, and by about 0.3 e at most, in perchlorates, where our DFT code's match a calculation with all the electrons."}, "notes": ["Sites are numbered by element in the order of the structure's list, and are given only where an element's atoms differ by 0.05 e or more.", "A Bader charge is not an oxidation state: in a salt it's usually smaller, and in an alloy it also counts how the atoms share the space.", "Our own script averages the atoms' charges, and gives any maximum of the density on a bond between two like atoms of a non-metal or metalloid to those atoms.", "The values leave out spin–orbit coupling.", "The remaining notes are on the crystal's structure and ground state.", "In our tests on oxides, the gap in r²SCAN with a U missed measured ones by 0.5 eV on average, and was about as often too wide as too narrow.", "r²SCAN+U can choose the wrong magnetic order, or give one to a crystal that really has none."], "caution": "The crystal's structure or ground state is in some doubt; see the notes after the results.", "structure": {"cell": {"a": 8.329, "c": 5.166}, "sites": [["Sr", "3e", 0.4323, 0, 0], ["Fe", "3f", 0.7515, 0, 0.5], ["Sb", "1a", 0, 0, 0], ["Si", "2d", "1/3", "2/3", 0.4627], ["O", "2d", "1/3", "2/3", 0.7726], ["O", "6g", 0.0888, 0.2201, 0.7731], ["O", "6g", 0.1679, 0.6932, 0.3315]], "relaxed_in": "r²SCAN+U (U = 2.5 eV on Fe)", "starting_structure": "a calculated one from the Materials Cloud three-dimensional crystals database, as copied in the data set Massive Atomic Diversity"}, "values": {"mean_charges_e": {"Sr": 1.68, "Fe": 1.89, "Sb": 3.08, "Si": 3.3, "O": -1.46}, "charges_of_unlike_sites_e": {"O1": -1.64, "O2": -1.31, "O3": -1.54}, "mean_basin_volumes_Å3": {"Sr": 17.4, "Fe": 8.8, "Sb": 8.8, "Si": 2.9, "O": 15.5}}, "ground_state": {"method": "r²SCAN+U", "program": "our DFT code", "energy_above_hull_meV_per_atom": 0, "magnetic_order": "ferrimagnetic", "kind_of_order_is_decided_in_this_method": false}, "notes_on_the_results": {"notes": ["The remaining notes are on the crystal's structure and ground state.", "The magnetic order is undecided, since most of the net moment is that of Fe spins, alone or in chains or layers, on which the other spins' couplings largely cancel, and no order was obtained that differs only in that these alternate.", "A non-collinear magnetic order, of which none was calculated, is likely to be lower."]}, "run_times": {"this_property": ["Our DFT code, r²SCAN+U single point with Bader charges (23 atoms, 288 k-points, spin-polarised): 2.6 min on 16 vCPUs (Intel Xeon)."]}}